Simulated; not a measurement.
{"formula": "PtSe4", "space_group": "P2_1/c", "property": "Bader charges", "method": {"name": "r²SCAN+rVV10, with Bader's analysis of the density", "program": "our DFT code", "known_error": "In our tests on over 100 crystals, our DFT code's and VASP's mean charges of an element differed by 0.01 e in the median, and by about 0.3 e at most, in perchlorates, where our DFT code's match a calculation with all the electrons."}, "notes": ["Sites are numbered by element in the order of the structure's list, and are given only where an element's atoms differ by 0.05 e or more.", "A Bader charge is not an oxidation state: in a salt it's usually smaller, and in an alloy it also counts how the atoms share the space.", "Our own script averages the atoms' charges, and gives any maximum of the density on a bond between two like atoms of a non-metal or metalloid to those atoms.", "Electrons between the atoms, as in an electride, count as an atom's unless the density has a maximum there.", "The values leave out spin–orbit coupling."], "values": {"mean_charges_e": {"Pt": 0.14, "Se": -0.03}, "charges_of_unlike_sites_e": {"Se1": 0.06, "Se2": -0.13}, "mean_basin_volumes_Å3": {"Pt": 17.9, "Se": 24.0}}, "structure": {"cell": {"a": 6.639, "b": 4.978, "c": 6.886, "beta": 91.82}, "sites": [["Pt", "2a", 0, 0, 0], ["Se", "4e", 0.2007, 0.1945, 0.2816], ["Se", "4e", 0.2866, 0.6763, 0.9822]], "relaxed_in": "r²SCAN+rVV10", "starting_structure": "a calculated one from the Alexandria database"}, "ground_state": {"method": "r²SCAN+rVV10", "program": "our DFT code", "energy_above_hull_meV_per_atom": 64, "magnetic_order": "none"}, "run_times": {"this_property": ["Our DFT code, r²SCAN+rVV10 single point with Bader charges (10 atoms, 392 k-points): 15 s on 16 vCPUs (AMD EPYC)."]}}